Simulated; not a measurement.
{"formula": "Mg2Al4Si5O18", "space_group": "Cccm", "property": "surface energy and band edges", "of": {"face": "(1 3 0)", "termination": "half a plane of Mg4Al2, with O at 0.54 Å beneath it as cut"}, "method": {"name": "r²SCAN on a slab", "program": "dft"}, "notes": ["The cut leaves half of one plane on each side, and a face that ends in a whole plane can have very different values.", "The cut breaks 7.6 Mg–O (2.10 to 2.11 Å), 3.8 Al–O (1.71 to 1.76 Å) and 1.3 Si–O (1.58 Å) bonds per nm², for the two new faces together.", "The slab is bare and stoichiometric. A learned potential (PET-OMat) chose its cut and starting positions, from which r²SCAN relaxed it, with its middle held.", "The remaining notes are on the crystal's structure and ground state.", "The gap in r²SCAN is typically 20 to 30% too narrow, by our tests."], "caution": "Some of these results are doubtful; see the notes after them.", "structure": {"cell": {"a": 9.721, "b": 17.09, "c": 9.37}, "sites": [["Mg", "8h", 0, 0.1624, 0.25], ["Al", "8k", 0.25, 0.25, 0.25], ["Al", "8l", 0.1916, 0.0508, 0], ["Si", "4a", 0, 0, 0.25], ["Si", "8l", 0.0781, 0.3071, 0], ["Si", "8l", 0.2381, 0.6355, 0], ["O", "8l", 0.0797, 0.6648, 0], ["O", "8l", 0.1851, 0.3774, 0], ["O", "8l", 0.2499, 0.5435, 0], ["O", "16m", 0.0836, 0.0625, 0.1511], ["O", "16m", 0.1028, 0.2524, 0.1413], ["O", "16m", 0.189, 0.1737, 0.3584]], "relaxed_in": "r²SCAN", "starting_structure": "a calculated one from the Materials Project", "slab": {"atoms": 174, "thickness_A": 14.7, "surface_cell": {"a": 9.37, "b": 16.9, "gamma": 90.0}}}, "values": {"surface_energy_J_per_m2": null, "ionisation_energy_eV": null, "electron_affinity_eV": null}, "ground_state": {"method": "r²SCAN", "program": "dft", "energy_above_hull_meV_per_atom": 0, "magnetic_order": "none"}, "notes_on_the_results": {"notes": ["More than 3.5 Å below the face, neighbouring atoms move 0.9 Å against each other as the slab relaxes, so it may no longer be a piece of this crystal. So its figures are unreliable, and none is given as a value.", "The remaining notes are on the crystal's structure and ground state.", "Learned potentials relaxed some other structures of this formula and put them higher, and DFT didn't calculate them, so one may still be lower."], "on_the_method": {"known_error": "None applies, since it gives no value."}}, "run_times": {"this_property": ["The learned potential PET-OMat, first guess at the structure, which DFT may not use (58 atoms): 10 s on 4 vCPUs (Intel Xeon).", "The learned potential PET-OMat, screening and relaxations of candidate slabs, 6 runs: from 3.3 min (at most 128 atoms, 1 face) to 25 min (at most 200 atoms, 7 faces) on 16 vCPUs, summing to 53 min.", "r²SCAN relaxation in a fixed cell (174 atoms, 2 k-points, cell with vacuum, 8 steps): 6 s on one H100 GPU.", "r²SCAN single point (174 atoms, 6 k-points, cell with vacuum): 5 s on one H100 GPU.", "r²SCAN single point (58 atoms, 30 k-points): 41 s on 4 vCPUs (Intel Xeon Platinum 8488C).", "r²SCAN single point, 22 runs: from 9 s (58 atoms, 3×3×3 k-mesh) to 8.1 min (174 atoms, 36 k-points, cell with vacuum) on 16 vCPUs (AMD EPYC), summing to 29 min.", "r²SCAN relaxation in a fixed cell, 8 runs (4 k-points, cell with vacuum): from 41 s (116 atoms, 5 steps) to 97 s (174 atoms, 7 steps) on 16 vCPUs (AMD EPYC), summing to 9.7 min.", "r²SCAN single point with band energies, 5 runs: from 11 s (58 atoms, 3×3×3 k-mesh, bands at 1 k-point) to 3.3 min (174 atoms, 6 k-points, bands at 14 k-points, cell with vacuum) on 16 vCPUs (AMD EPYC), summing to 11 min.", "r²SCAN single point with band energies (58 atoms, 8 k-points, bands at 1 k-point): 18 s on 4 vCPUs (AMD EPYC).", "HSE06 single point with band energies (58 atoms, 8 k-points, bands at 1 k-point): 22 s on 32 vCPUs (AMD EPYC).", "HSE06 single point, 4 runs (116 atoms, cell with vacuum): from 95 s (2 k-points) to 3.1 min (4 k-points) on 16 vCPUs (AMD EPYC), summing to 8.0 min.", "Together these used 30 vCPU-hours and 11 s of an H100.", "These runs were for 7 cuts of its faces together."]}}